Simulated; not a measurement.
{"formula": "YPdCuGe2", "space_group": "I-4m2", "property": "relaxed structure and formation energy", "method": {"name": "r²SCAN", "program": "dft", "known_error": "On alloys and other crystals with few anions or none in our tests, it missed measured formation enthalpies by 0.05 eV per atom and volumes by 1.5% on average. Its competing phases and elements may have used any of our builds. Put on one zero, their energies agreed within 0.13 meV per atom in nine of ten, but about one magnetic run in fifty ended in another state."}, "notes": ["A learned potential took the relaxation's first steps, and DFT finished it. No distortion of lower symmetry was looked for, except any that an order of spins or orbitals brings, so the crystal may be unstable against one.", "The hull is built from a list of measured and predicted phases of these elements, in the same method. Most of those were relaxed by a learned potential and then loosely by DFT, which in a few left the potential's cell as it was.", "In our tests the cohesive energies of 22 transition metals missed by 0.4 eV per atom on average, and a compound carries its elements' errors in proportion.", "The states at the Fermi level are averaged over about 0.1 eV.", "The formation energy is relative to hcp Y (ferromagnetic in r²SCAN, unlike the real metal; the moments lower that metal by about 40 meV per Y atom), fcc Pd (ferromagnetic in r²SCAN, unlike the real metal; the moments lower that metal by about 10 meV per Pd atom), fcc Cu and diamond Ge.", "Our list of phases has no other structure of this formula, so none was compared."], "values": {"formation_energy_eV_per_atom": -0.695, "energy_above_hull_meV_per_atom": 0, "cohesive_energy_eV_per_atom": 4.67, "band_gap_eV": 0.0, "states_at_fermi_level_per_eV_per_atom": 0.32, "unenhanced_sommerfeld_coefficient_mJ_per_K2_per_mol_of_atoms": 0.76, "density_g_per_cm3": 7.69, "volume_Å3_per_atom": 17.46, "magnetic_order": "none", "dimensions_of_bonding": 3, "is_polar": false, "nearest_neighbours_Å": {"Ge–Ge": 2.44, "Cu–Ge": 2.47, "Pd–Ge": 2.47, "Y–Ge": 3.15}, "neighbours": {"Y": "8 Ge at 3.15 Å, 4 Pd at 3.30 Å and 4 Cu at 3.30 Å", "Pd": "4 Ge at 2.47 Å, 4 Cu at 2.90 Å and 4 Y at 3.30 Å", "Cu": "4 Ge at 2.47 Å, 4 Pd at 2.90 Å and 4 Y at 3.30 Å", "Ge": "1 Ge at 2.44 Å, 2 Pd at 2.47 Å, 2 Cu at 2.47 Å and 4 Y at 3.15 Å"}, "lowest_mixture_of_other_formulas": [{"formula": "YCu2Ge2", "space_group": "I4/mmm", "share_of_atoms": 0.5, "formation_energy_eV_per_atom": -0.552, "structure_is_from": "the Materials Project"}, {"formula": "YPd2Ge2", "space_group": "I4/mmm", "share_of_atoms": 0.5, "formation_energy_eV_per_atom": -0.837, "structure_is_by_analogy": true}], "energy_above_that_mixture_meV_per_atom": -1}, "structure": {"cell": {"a": 4.108, "c": 10.349}, "sites": [["Y", "2a", 0, 0, 0], ["Pd", "2c", 0, 0.5, 0.25], ["Cu", "2d", 0, 0.5, 0.75], ["Ge", "4e", 0, 0, 0.3823]], "relaxed_in": "r²SCAN", "before_relaxation": {"source": "a calculated one from the Open Quantum Materials Database", "space_group": "I-4m2", "cell": {"a": 4.133, "c": 10.505}, "sites": [["Y", "2a", 0, 0, 0], ["Pd", "2c", 0, 0.5, 0.25], ["Cu", "2d", 0, 0.5, 0.75], ["Ge", "4e", 0, 0, 0.3832]]}}, "notes_on_the_results": {"notes": ["No lower state came from starting with parallel or opposed spins."]}, "run_times": {"relaxation_and_ground_state": ["The learned potential PET-MAD, first guess at the structure, which DFT may not use (5 atoms): 12 s on 4 vCPUs (AMD EPYC).", "r²SCAN single point, 10 runs: from 7 s (5 atoms, 400 k-points, light settings) to 29 s (10 atoms, 200 k-points, spin-polarised, light settings) on 4 vCPUs (AMD EPYC), summing to 2.3 min.", "r²SCAN single point (10 atoms, 288 k-points, spin-polarised, light settings): 19 s on 16 vCPUs (AMD EPYC).", "r²SCAN relaxation (5 atoms, 512 k-points, 5 steps): 19 s on 4 vCPUs (AMD EPYC).", "r²SCAN single point with band energies (5 atoms, 512 k-points, bands at 210 k-points): 20 s on 4 vCPUs (AMD EPYC).", "Together these used 18 vCPU-minutes."]}}